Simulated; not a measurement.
{"material": "amorphous Dy₀.₇Ga₀.₃O₁.₅ on GaN", "family": "amorphous insulators on GaN and silicon carbide", "design": {"channel": "GaN", "host": "Dy", "guest": "Ga", "share": 0.3, "nitrogen": 0}, "what": "one periodic stack of amorphous Dy₀.₇Ga₀.₃O₁.₅ and GaN(0001), with two interfaces", "formula": "Dy31Ga133H18N120O75", "method": "Quenched from the melt with the learned potential PET-MAD, and partly relaxed in r²SCAN (our DFT code) with the channel's inner planes held. The barriers use this stack's line-up, HSE06 edges for the channel, and dielectric-dependent PBE0 edges for the vibrating glass. The channel is two mirrored halves, whose backs are capped with hydrogen and face each other across a gap.", "check_against_measurements": {"summary": "Barriers for holes were compared with 18 photoemission values from three groups, mostly of simple oxides on GaN. A change of insulator within one group's values was 0.63 eV off, against 1.03 eV for predicting no change, but among the metal oxides alone it was hardly better than predicting no change. Barriers for electrons failed the same check (1.6 eV off, no better than no change), and oxynitrides, the interface's own dipole and the other properties are unchecked.", "properties": {"barrier for holes": {"bar": "missed, with an error in a change of 0.63 eV, where 0.5 was allowed and predicting no change gives 1.03", "least_change_taken_as_resolved": "0.65 eV"}}, "failed": {"barrier for electrons": "an error in a change of 1.63 eV, against a bar of 0.50 and 1.60 for predicting no change"}}, "caveats": ["The learned potential treated Dy as Y. DFT has Dy with its 4f shell in the core, so the edges leave out any 4f levels.", "The hybrid's gaps of these glasses can miss those of real films by about 2 eV either way. Silica's is 9.9 eV against a measured 8.9 (Afanas'ev and Stesmans, 2000), and MgO's barriers on GaN are 2.3 eV for holes and 0.1 for electrons, against a measured 1.2 and 2.8 (Supardan and colleagues, 2019)."], "caution": "Some of these results are doubtful; see the notes after them.", "quench_ps": 13.8, "barriers_ev": {"electrons": 0.848, "holes": 1.467}, "r2scan_gap_at_one_k_point_ev": 2.313, "largest_force_left_ev_angstrom": 0.045, "structure_from_learned_potential": {"lattice_angstrom": [[9.567, 5.524, 0.0], [-9.567, 5.524, 0.0], [0.0, 0.0, 46.448]], "sites_fractional": [["Ga", 0.0005, 0.5027, 0.6017], ["Ga", 0.1685, 0.8336, 0.6009], ["Ga", 0.9991, 0.9991, 0.6049], ["Ga", 0.1617, 0.3292, 0.603], ["Ga", 0.3343, 0.6683, 0.6044], ["Ga", 0.3317, 0.163, 0.6029], ["Ga", 0.4978, 0.4974, 0.6034], ["Ga", 0.6624, 0.829, 0.6055], ["Ga", 0.4984, 0.9972, 0.6044], ["Ga", 0.6617, 0.3299, 0.6044], ["Ga", 0.8347, 0.6653, 0.6061], ["Ga", 0.8313, 0.1659, 0.604], ["N", 0.1689, 0.6662, 0.5889], ["N", 0.336, 0.0005, 0.589], ["N", 0.1651, 0.1642, 0.59], ["N", 0.3306, 0.498, 0.5905], ["N", 0.501, 0.8332, 0.5902], ["N", 0.497, 0.3313, 0.5897], ["N", 0.6673, 0.6653, 0.5914], ["N", 0.83, 0.9974, 0.5913], ["N", 0.6649, 0.1645, 0.5907], ["N", 0.8292, 0.4977, 0.5906], ["N", 0.9976, 0.8322, 0.5904], ["N", 0.996, 0.3316, 0.5896], ["Ga", 0.1676, 0.6664, 0.5474], ["Ga", 0.3345, 0.0005, 0.5476], ["Ga", 0.1664, 0.1661, 0.5481], ["Ga", 0.3331, 0.5, 0.5484], ["Ga", 0.5004, 0.8335, 0.5484], ["Ga", 0.4998, 0.3331, 0.548], ["Ga", 0.6673, 0.6669, 0.5488], ["Ga", 0.8327, 0.9994, 0.5488], ["Ga", 0.6663, 0.1663, 0.5485], ["Ga", 0.8321, 0.4999, 0.5484], ["Ga", 0.9988, 0.8331, 0.5484], ["Ga", 0.9993, 0.3327, 0.5478], ["N", 0.0, 0.5, 0.5344], ["N", 0.1667, 0.8333, 0.5344], ["N", 0.0, 0.0, 0.5344], ["N", 0.1667, 0.3333, 0.5344], ["N", 0.3333, 0.6667, 0.5344], ["N", 0.3333, 0.1667, 0.5344], ["N", 0.5, 0.5, 0.5344], ["N", 0.6667, 0.8333, 0.5344], ["N", 0.5, 0.0, 0.5344], ["N", 0.6667, 0.3333, 0.5344], ["N", 0.8333, 0.6667, 0.5344], ["N", 0.8333, 0.1667, 0.5344], ["Ga", 0.0, 0.5, 0.4922], ["Ga", 0.1667, 0.8333, 0.4922], ["Ga", 0.0, 0.0, 0.4922], ["Ga", 0.1667, 0.3333, 0.4922], ["Ga", 0.3333, 0.6667, 0.4922], ["Ga", 0.3333, 0.1667, 0.4922], ["Ga", 0.5, 0.5, 0.4922], ["Ga", 0.6667, 0.8333, 0.4922], ["Ga", 0.5, 0.0, 0.4922], ["Ga", 0.6667, 0.3333, 0.4922], ["Ga", 0.8333, 0.6667, 0.4922], ["Ga", 0.8333, 0.1667, 0.4922], ["N", 0.1667, 0.6667, 0.4785], ["N", 0.3333, 1.0, 0.4785], ["N", 0.1667, 0.1667, 0.4785], ["N", 0.3333, 0.5, 0.4785], ["N", 0.5, 0.8333, 0.4785], ["N", 0.5, 0.3333, 0.4785], ["N", 0.6667, 0.6667, 0.4785], ["N", 0.8333, 1.0, 0.4785], ["N", 0.6667, 0.1667, 0.4785], ["N", 0.8333, 0.5, 0.4785], ["N", 0.0, 0.8333, 0.4785], ["N", 1.0, 0.3333, 0.4785], ["Ga", 0.1667, 0.6667, 0.4363], ["Ga", 0.3333, 1.0, 0.4363], ["Ga", 0.1667, 0.1667, 0.4363], ["Ga", 0.3333, 0.5, 0.4363], ["Ga", 0.5, 0.8333, 0.4363], ["Ga", 0.5, 0.3333, 0.4363], ["Ga", 0.6667, 0.6667, 0.4363], ["Ga", 0.8333, 1.0, 0.4363], ["Ga", 0.6667, 0.1667, 0.4363], ["Ga", 0.8333, 0.5, 0.4363], ["Ga", 0.0, 0.8333, 0.4363], ["Ga", 1.0, 0.3333, 0.4363], ["N", 0.0, 0.5, 0.4225], ["N", 0.1667, 0.8333, 0.4225], ["N", 0.0, 0.0, 0.4225], ["N", 0.1667, 0.3333, 0.4225], ["N", 0.3333, 0.6667, 0.4225], ["N", 0.3333, 0.1667, 0.4225], ["N", 0.5, 0.5, 0.4225], ["N", 0.6667, 0.8333, 0.4225], ["N", 0.5, 0.0, 0.4225], ["N", 0.6667, 0.3333, 0.4225], ["N", 0.8333, 0.6667, 0.4225], ["N", 0.8333, 0.1667, 0.4225], ["Ga", 0.0, 0.5, 0.3804], ["Ga", 0.1667, 0.8333, 0.3804], ["Ga", 0.0, 0.0, 0.3804], ["Ga", 0.1667, 0.3333, 0.3804], ["Ga", 0.3333, 0.6667, 0.3804], ["Ga", 0.3333, 0.1667, 0.3804], ["Ga", 0.5, 0.5, 0.3804], ["Ga", 0.6667, 0.8333, 0.3804], ["Ga", 0.5, 0.0, 0.3804], ["Ga", 0.6667, 0.3333, 0.3804], ["Ga", 0.8333, 0.6667, 0.3804], ["Ga", 0.8333, 0.1667, 0.3804], ["N", 0.1667, 0.6667, 0.3666], ["N", 0.3333, 1.0, 0.3666], ["N", 0.1667, 0.1667, 0.3666], ["N", 0.3333, 0.5, 0.3666], ["N", 0.5, 0.8333, 0.3666], ["N", 0.5, 0.3333, 0.3666], ["N", 0.6667, 0.6667, 0.3666], ["N", 0.8333, 1.0, 0.3666], ["N", 0.6667, 0.1667, 0.3666], ["N", 0.8333, 0.5, 0.3666], ["N", 0.0, 0.8333, 0.3666], ["N", 1.0, 0.3333, 0.3666], ["H", 0.3333, 1.0, 0.3447], ["H", 0.1667, 0.1667, 0.3447], ["H", 0.3333, 0.5, 0.3447], ["H", 0.5, 0.8333, 0.3447], ["H", 0.6667, 0.6667, 0.3447], ["H", 0.6667, 0.1667, 0.3447], ["H", 0.8333, 0.5, 0.3447], ["H", 0.0, 0.8333, 0.3447], ["H", 1.0, 0.3333, 0.3447], ["Ga", 0.0013, 0.5006, 0.9979], ["Ga", 0.1651, 0.833, 0.9997], ["Ga", 1.0, 0.9969, 0.0001], ["Ga", 0.1639, 0.3309, 0.0001], ["Ga", 0.3337, 0.6725, 0.9989], ["Ga", 0.3311, 0.1623, 0.9992], ["Ga", 0.4961, 0.4966, 0.0014], ["Ga", 0.6639, 0.8298, 0.0004], ["Ga", 0.5045, 0.0035, 1.0], ["Ga", 0.6639, 0.3333, 0.9996], ["Ga", 0.8304, 0.6646, 0.9981], ["Ga", 0.8336, 0.1639, 0.001], ["N", 0.1651, 0.6665, 0.0132], ["N", 0.3335, 0.9985, 0.0135], ["N", 0.1651, 0.1643, 0.0137], ["N", 0.3302, 0.5017, 0.0133], ["N", 0.5016, 0.8354, 0.0141], ["N", 0.4961, 0.3289, 0.0139], ["N", 0.6652, 0.6638, 0.0138], ["N", 0.8331, 0.9963, 0.0139], ["N", 0.67, 0.1707, 0.014], ["N", 0.8339, 0.4995, 0.0125], ["N", 0.9964, 0.8295, 0.0135], ["N", 0.9988, 0.3339, 0.0133], ["Ga", 0.1665, 0.6665, 0.0553], ["Ga", 0.3335, 0.9999, 0.0556], ["Ga", 0.1667, 0.1664, 0.0557], ["Ga", 0.3328, 0.5007, 0.0555], ["Ga", 0.5002, 0.8336, 0.0559], ["Ga", 0.4995, 0.3322, 0.0559], ["Ga", 0.6672, 0.6665, 0.0558], ["Ga", 0.8335, 0.9993, 0.0559], ["Ga", 0.6671, 0.1674, 0.0559], ["Ga", 0.8339, 0.5001, 0.055], ["Ga", 0.9993, 0.8324, 0.0555], ["Ga", 1.0, 0.3341, 0.0555], ["N", 0.0, 0.5, 0.0697], ["N", 0.1667, 0.8333, 0.0697], ["N", 0.0, 0.0, 0.0697], ["N", 0.1667, 0.3333, 0.0697], ["N", 0.3333, 0.6667, 0.0697], ["N", 0.3333, 0.1667, 0.0697], ["N", 0.5, 0.5, 0.0697], ["N", 0.6667, 0.8333, 0.0697], ["N", 0.5, 0.0, 0.0697], ["N", 0.6667, 0.3333, 0.0697], ["N", 0.8333, 0.6667, 0.0697], ["N", 0.8333, 0.1667, 0.0697], ["Ga", 0.0, 0.5, 0.1118], ["Ga", 0.1667, 0.8333, 0.1118], ["Ga", 0.0, 0.0, 0.1118], ["Ga", 0.1667, 0.3333, 0.1118], ["Ga", 0.3333, 0.6667, 0.1118], ["Ga", 0.3333, 0.1667, 0.1118], ["Ga", 0.5, 0.5, 0.1118], ["Ga", 0.6667, 0.8333, 0.1118], ["Ga", 0.5, 0.0, 0.1118], ["Ga", 0.6667, 0.3333, 0.1118], ["Ga", 0.8333, 0.6667, 0.1118], ["Ga", 0.8333, 0.1667, 0.1118], ["N", 0.1667, 0.6667, 0.1256], ["N", 0.3333, 1.0, 0.1256], ["N", 0.1667, 0.1667, 0.1256], ["N", 0.3333, 0.5, 0.1256], ["N", 0.5, 0.8333, 0.1256], ["N", 0.5, 0.3333, 0.1256], ["N", 0.6667, 0.6667, 0.1256], ["N", 0.8333, 1.0, 0.1256], ["N", 0.6667, 0.1667, 0.1256], ["N", 0.8333, 0.5, 0.1256], ["N", 0.0, 0.8333, 0.1256], ["N", 1.0, 0.3333, 0.1256], ["Ga", 0.1667, 0.6667, 0.1677], ["Ga", 0.3333, 1.0, 0.1677], ["Ga", 0.1667, 0.1667, 0.1677], ["Ga", 0.3333, 0.5, 0.1677], ["Ga", 0.5, 0.8333, 0.1677], ["Ga", 0.5, 0.3333, 0.1677], ["Ga", 0.6667, 0.6667, 0.1677], ["Ga", 0.8333, 1.0, 0.1677], ["Ga", 0.6667, 0.1667, 0.1677], ["Ga", 0.8333, 0.5, 0.1677], ["Ga", 0.0, 0.8333, 0.1677], ["Ga", 1.0, 0.3333, 0.1677], ["N", 0.0, 0.5, 0.1815], ["N", 0.1667, 0.8333, 0.1815], ["N", 0.0, 0.0, 0.1815], ["N", 0.1667, 0.3333, 0.1815], ["N", 0.3333, 0.6667, 0.1815], ["N", 0.3333, 0.1667, 0.1815], ["N", 0.5, 0.5, 0.1815], ["N", 0.6667, 0.8333, 0.1815], ["N", 0.5, 0.0, 0.1815], ["N", 0.6667, 0.3333, 0.1815], ["N", 0.8333, 0.6667, 0.1815], ["N", 0.8333, 0.1667, 0.1815], ["Ga", 0.0, 0.5, 0.2237], ["Ga", 0.1667, 0.8333, 0.2237], ["Ga", 0.0, 0.0, 0.2237], ["Ga", 0.1667, 0.3333, 0.2237], ["Ga", 0.3333, 0.6667, 0.2237], ["Ga", 0.3333, 0.1667, 0.2237], ["Ga", 0.5, 0.5, 0.2237], ["Ga", 0.6667, 0.8333, 0.2237], ["Ga", 0.5, 0.0, 0.2237], ["Ga", 0.6667, 0.3333, 0.2237], ["Ga", 0.8333, 0.6667, 0.2237], ["Ga", 0.8333, 0.1667, 0.2237], ["N", 0.1667, 0.6667, 0.2374], ["N", 0.3333, 1.0, 0.2374], ["N", 0.1667, 0.1667, 0.2374], ["N", 0.3333, 0.5, 0.2374], ["N", 0.5, 0.8333, 0.2374], ["N", 0.5, 0.3333, 0.2374], ["N", 0.6667, 0.6667, 0.2374], ["N", 0.8333, 1.0, 0.2374], ["N", 0.6667, 0.1667, 0.2374], ["N", 0.8333, 0.5, 0.2374], ["N", 0.0, 0.8333, 0.2374], ["N", 1.0, 0.3333, 0.2374], ["H", 0.3333, 1.0, 0.2594], ["H", 0.1667, 0.1667, 0.2594], ["H", 0.3333, 0.5, 0.2594], ["H", 0.5, 0.8333, 0.2594], ["H", 0.6667, 0.6667, 0.2594], ["H", 0.6667, 0.1667, 0.2594], ["H", 0.8333, 0.5, 0.2594], ["H", 0.0, 0.8333, 0.2594], ["H", 1.0, 0.3333, 0.2594], ["O", 0.49, 0.9837, 0.6448], ["Ga", 0.9654, 0.3339, 0.7159], ["O", 0.8377, 0.8667, 0.7579], ["Dy", 0.3104, 0.4892, 0.6697], ["O", 0.5549, 0.5095, 0.9105], ["O", 0.0637, 0.8066, 0.8254], ["Ga", 0.9898, 0.3549, 0.6578], ["Dy", 0.7024, 0.1966, 0.9344], ["O", 0.0968, 0.3292, 0.8008], ["Dy", 0.3614, 0.9464, 0.7282], ["Ga", 0.046, 0.6302, 0.7557], ["O", 0.6723, 0.8265, 0.96], ["Dy", 0.0025, 0.6833, 0.9276], ["Dy", 0.5576, 0.2737, 0.8391], ["O", 0.355, 0.7099, 0.9601], ["O", 0.9517, 0.4243, 0.7471], ["O", 0.6461, 0.2315, 0.8012], ["Dy", 0.3769, 0.894, 0.931], ["Ga", 0.1539, 0.5168, 0.8066], ["Dy", 0.7293, 0.6369, 0.8784], ["O", 0.3319, 0.1496, 0.643], ["O", 0.452, 0.4023, 0.8319], ["O", 0.7288, 0.2462, 0.8561], ["Dy", 0.2554, 0.5779, 0.8771], ["O", 0.3097, 0.6069, 0.8297], ["Dy", 0.3751, 0.6291, 0.7455], ["O", 0.9405, 0.3076, 0.9101], ["O", 0.6565, 0.1808, 0.7345], ["O", 0.6571, 0.8202, 0.6462], ["Ga", 0.8292, 0.9822, 0.9463], ["O", 0.6242, 0.3, 0.6433], ["Ga", 0.5806, 0.2252, 0.7658], ["O", 0.9892, 0.9812, 0.9589], ["Dy", 0.0691, 0.207, 0.7592], ["O", 0.8334, 0.8336, 0.6965], ["O", 0.75, 0.7264, 0.8133], ["O", 0.1117, 0.4303, 0.6913], ["O", 0.3277, 0.8171, 0.6889], ["O", 0.146, 0.9114, 0.6894], ["O", 0.0148, 0.5148, 0.6412], ["O", 0.1366, 0.3235, 0.6425], ["O", 0.3415, 0.3182, 0.6862], ["O", 0.4312, 0.7685, 0.9002], ["O", 0.1541, 0.3189, 0.9604], ["Ga", 0.6678, 0.4936, 0.9406], ["Dy", 0.3227, 0.324, 0.9318], ["Dy", 0.5136, 0.6196, 0.8235], ["O", 0.6026, 0.4021, 0.7549], ["Ga", 0.1558, 0.0071, 0.9393], ["O", 0.1365, 0.3466, 0.8617], ["Ga", 0.9249, 0.6211, 0.8195], ["O", 0.1953, 0.6174, 0.7722], ["Dy", 0.8424, 0.2365, 0.8162], ["O", 0.8423, 0.0972, 0.7812], ["O", 0.9505, 0.6473, 0.7187], ["O", 0.2634, 0.4809, 0.9176], ["O", 0.9911, 0.4907, 0.8256], ["O", 0.7899, 0.4907, 0.9089], ["O", 0.8978, 0.6078, 0.7795], ["O", 0.916, 0.1477, 0.7174], ["Dy", 0.489, 0.6634, 0.9345], ["Dy", 0.1676, 0.1109, 0.6753], ["O", 0.8073, 0.0523, 0.8427], ["O", 0.9354, 0.7831, 0.8914], ["Dy", 0.8893, 0.9547, 0.8119], ["O", 0.4827, 0.8641, 0.7475], ["O", 0.3318, 0.0961, 0.8351], ["O", 0.0523, 0.0573, 0.849], ["O", 0.6051, 0.7326, 0.8633], ["Dy", 0.6302, 0.942, 0.8768], ["O", 0.6333, 0.968, 0.6924], ["Ga", 0.0846, 0.4087, 0.9374], ["O", 0.4945, 0.4888, 0.9618], ["Ga", 0.4876, 0.3234, 0.6626], ["O", 0.9976, 0.017, 0.6442], ["O", 0.4293, 0.1141, 0.6922], ["O", 0.6518, 0.3368, 0.9592], ["Ga", 0.3224, 0.9583, 0.6642], ["O", 0.093, 0.614, 0.8914], ["O", 0.3891, 0.1161, 0.7615], ["Dy", 0.383, 0.291, 0.731], ["O", 0.8325, 0.1404, 0.9613], ["O", 0.8348, 0.1812, 0.6452], ["O", 0.4954, 0.4839, 0.6435], ["O", 0.778, 0.5215, 0.8457], ["O", 0.1132, 0.0851, 0.7911], ["Dy", 0.1275, 0.9293, 0.8686], ["O", 0.5284, 0.0334, 0.9614], ["Dy", 0.9912, 0.1536, 0.8846], ["Dy", 0.7197, 0.6494, 0.7707], ["O", 0.1583, 0.8361, 0.7544], ["O", 0.2096, 0.9179, 0.9102], ["O", 0.0185, 0.5088, 0.9573], ["O", 0.6176, 0.4387, 0.6935], ["O", 0.5166, 0.6295, 0.7755], ["Dy", 0.8253, 0.9933, 0.6713], ["O", 0.3625, 0.6728, 0.6433], ["O", 0.158, 0.8453, 0.9601], ["O", 0.8208, 0.6466, 0.958], ["O", 0.1539, 0.1108, 0.7259], ["O", 0.307, 0.1523, 0.9592], ["Dy", 0.218, 0.258, 0.8298], ["O", 0.1543, 0.1308, 0.9086], ["O", 0.8465, 0.6637, 0.6461], ["O", 0.8467, 0.3486, 0.6884], ["O", 0.1823, 0.8345, 0.6396], ["O", 0.7954, 0.9908, 0.9077], ["O", 0.5557, 0.0567, 0.9033], ["Dy", 0.7096, 0.9938, 0.7424], ["Dy", 0.225, 0.9744, 0.7959], ["Dy", 0.7688, 0.4325, 0.7236], ["O", 0.2728, 0.3918, 0.7454], ["Dy", 0.031, 0.6876, 0.6702], ["O", 0.4776, 0.658, 0.6968], ["Dy", 0.6419, 0.1629, 0.6764], ["Dy", 0.6736, 0.6483, 0.6739], ["Ga", 0.4817, 0.8098, 0.6717], ["Dy", 0.0043, 0.8796, 0.7281], ["Dy", 0.8937, 0.4353, 0.876]]}, "structure_after_r2scan": {"lattice_angstrom": [[9.567, 5.524, 0.0], [-9.567, 5.524, 0.0], [0.0, 0.0, 46.448]], "sites_fractional": [["Ga", 0.0023, 0.505, 0.6023], ["Ga", 0.1705, 0.8358, 0.6022], ["Ga", 0.0039, 0.0026, 0.6058], ["Ga", 0.1631, 0.3322, 0.603], ["Ga", 0.3382, 0.6689, 0.6051], ["Ga", 0.3349, 0.1678, 0.6023], ["Ga", 0.4999, 0.4996, 0.6035], ["Ga", 0.6657, 0.8317, 0.6062], ["Ga", 0.5002, 0.9984, 0.6044], ["Ga", 0.6639, 0.3314, 0.6047], ["Ga", 0.8353, 0.6664, 0.6057], ["Ga", 0.8335, 0.168, 0.6045], ["N", 0.1722, 0.669, 0.5899], ["N", 0.3372, 0.0017, 0.5895], ["N", 0.1666, 0.1672, 0.5899], ["N", 0.3329, 0.4996, 0.5905], ["N", 0.5037, 0.8344, 0.5905], ["N", 0.5015, 0.3353, 0.5895], ["N", 0.6687, 0.6681, 0.5915], ["N", 0.8336, 0.9997, 0.5921], ["N", 0.6666, 0.1656, 0.5909], ["N", 0.8312, 0.4992, 0.5906], ["N", 0.0005, 0.8343, 0.5909], ["N", 0.9969, 0.3339, 0.5897], ["Ga", 0.1682, 0.667, 0.548], ["Ga", 0.3344, 0.0003, 0.5478], ["Ga", 0.1663, 0.1665, 0.5481], ["Ga", 0.3333, 0.5002, 0.5484], ["Ga", 0.5008, 0.8335, 0.5486], ["Ga", 0.5005, 0.3339, 0.5479], ["Ga", 0.6674, 0.6674, 0.5489], ["Ga", 0.8332, 0.9996, 0.5492], ["Ga", 0.6666, 0.1665, 0.5486], ["Ga", 0.8324, 0.4999, 0.5485], ["Ga", 0.9995, 0.8335, 0.5487], ["Ga", 0.9993, 0.3331, 0.5479], ["N", 0.0, 0.5, 0.5344], ["N", 0.1667, 0.8333, 0.5344], ["N", 0.0, 0.0, 0.5344], ["N", 0.1667, 0.3333, 0.5344], ["N", 0.3333, 0.6667, 0.5344], ["N", 0.3333, 0.1667, 0.5344], ["N", 0.5, 0.5, 0.5344], ["N", 0.6667, 0.8333, 0.5344], ["N", 0.5, 0.0, 0.5344], ["N", 0.6667, 0.3333, 0.5344], ["N", 0.8333, 0.6667, 0.5344], ["N", 0.8333, 0.1667, 0.5344], ["Ga", 0.0, 0.5, 0.4922], ["Ga", 0.1667, 0.8333, 0.4922], ["Ga", 0.0, 0.0, 0.4922], ["Ga", 0.1667, 0.3333, 0.4922], ["Ga", 0.3333, 0.6667, 0.4922], ["Ga", 0.3333, 0.1667, 0.4922], ["Ga", 0.5, 0.5, 0.4922], ["Ga", 0.6667, 0.8333, 0.4922], ["Ga", 0.5, 0.0, 0.4922], ["Ga", 0.6667, 0.3333, 0.4922], ["Ga", 0.8333, 0.6667, 0.4922], ["Ga", 0.8333, 0.1667, 0.4922], ["N", 0.1667, 0.6667, 0.4785], ["N", 0.3333, 1.0, 0.4785], ["N", 0.1667, 0.1667, 0.4785], ["N", 0.3333, 0.5, 0.4785], ["N", 0.5, 0.8333, 0.4785], ["N", 0.5, 0.3333, 0.4785], ["N", 0.6667, 0.6667, 0.4785], ["N", 0.8333, 1.0, 0.4785], ["N", 0.6667, 0.1667, 0.4785], ["N", 0.8333, 0.5, 0.4785], ["N", 0.0, 0.8333, 0.4785], ["N", 1.0, 0.3333, 0.4785], ["Ga", 0.1667, 0.6667, 0.4363], ["Ga", 0.3333, 1.0, 0.4363], ["Ga", 0.1667, 0.1667, 0.4363], ["Ga", 0.3333, 0.5, 0.4363], ["Ga", 0.5, 0.8333, 0.4363], ["Ga", 0.5, 0.3333, 0.4363], ["Ga", 0.6667, 0.6667, 0.4363], ["Ga", 0.8333, 1.0, 0.4363], ["Ga", 0.6667, 0.1667, 0.4363], ["Ga", 0.8333, 0.5, 0.4363], ["Ga", 0.0, 0.8333, 0.4363], ["Ga", 1.0, 0.3333, 0.4363], ["N", 0.0, 0.5, 0.4225], ["N", 0.1667, 0.8333, 0.4225], ["N", 0.0, 0.0, 0.4225], ["N", 0.1667, 0.3333, 0.4225], ["N", 0.3333, 0.6667, 0.4225], ["N", 0.3333, 0.1667, 0.4225], ["N", 0.5, 0.5, 0.4225], ["N", 0.6667, 0.8333, 0.4225], ["N", 0.5, 0.0, 0.4225], ["N", 0.6667, 0.3333, 0.4225], ["N", 0.8333, 0.6667, 0.4225], ["N", 0.8333, 0.1667, 0.4225], ["Ga", 0.0, 0.5, 0.3804], ["Ga", 0.1667, 0.8333, 0.3804], ["Ga", 0.0, 0.0, 0.3804], ["Ga", 0.1667, 0.3333, 0.3804], ["Ga", 0.3333, 0.6667, 0.3804], ["Ga", 0.3333, 0.1667, 0.3804], ["Ga", 0.5, 0.5, 0.3804], ["Ga", 0.6667, 0.8333, 0.3804], ["Ga", 0.5, 0.0, 0.3804], ["Ga", 0.6667, 0.3333, 0.3804], ["Ga", 0.8333, 0.6667, 0.3804], ["Ga", 0.8333, 0.1667, 0.3804], ["N", 0.1667, 0.6667, 0.3666], ["N", 0.3333, 1.0, 0.3666], ["N", 0.1667, 0.1667, 0.3666], ["N", 0.3333, 0.5, 0.3666], ["N", 0.5, 0.8333, 0.3666], ["N", 0.5, 0.3333, 0.3666], ["N", 0.6667, 0.6667, 0.3666], ["N", 0.8333, 1.0, 0.3666], ["N", 0.6667, 0.1667, 0.3666], ["N", 0.8333, 0.5, 0.3666], ["N", 0.0, 0.8333, 0.3666], ["N", 1.0, 0.3333, 0.3666], ["H", 0.3333, 1.0, 0.3447], ["H", 0.1667, 0.1667, 0.3447], ["H", 0.3333, 0.5, 0.3447], ["H", 0.5, 0.8333, 0.3447], ["H", 0.6667, 0.6667, 0.3447], ["H", 0.6667, 0.1667, 0.3447], ["H", 0.8333, 0.5, 0.3447], ["H", 0.0, 0.8333, 0.3447], ["H", 1.0, 0.3333, 0.3447], ["Ga", 0.0019, 0.5016, 0.9981], ["Ga", 0.1651, 0.8335, 0.0001], ["Ga", 1.0, 0.9975, 0.0004], ["Ga", 0.1643, 0.3315, 0.0002], ["Ga", 0.3346, 0.6734, 0.999], ["Ga", 0.3315, 0.1634, 0.9993], ["Ga", 0.4963, 0.4973, 0.0014], ["Ga", 0.6644, 0.8305, 0.0006], ["Ga", 0.5045, 0.0039, 0.0001], ["Ga", 0.6644, 0.3341, 0.9997], ["Ga", 0.8306, 0.6651, 0.9984], ["Ga", 0.8339, 0.1646, 0.0013], ["N", 0.1659, 0.6672, 0.0133], ["N", 0.3339, 0.9995, 0.0136], ["N", 0.1655, 0.165, 0.0137], ["N", 0.3305, 0.5023, 0.0133], ["N", 0.5023, 0.8363, 0.0142], ["N", 0.4966, 0.3299, 0.0139], ["N", 0.6654, 0.6643, 0.0138], ["N", 0.8335, 0.997, 0.014], ["N", 0.6702, 0.1713, 0.0141], ["N", 0.8344, 0.5002, 0.0126], ["N", 0.9964, 0.8303, 0.0136], ["N", 0.9993, 0.3347, 0.0134], ["Ga", 0.1666, 0.6666, 0.0554], ["Ga", 0.3335, 0.0, 0.0556], ["Ga", 0.1667, 0.1665, 0.0557], ["Ga", 0.3328, 0.5008, 0.0555], ["Ga", 0.5002, 0.8337, 0.0559], ["Ga", 0.4994, 0.3323, 0.0558], ["Ga", 0.6672, 0.6666, 0.0558], ["Ga", 0.8334, 0.9993, 0.056], ["Ga", 0.667, 0.1675, 0.0559], ["Ga", 0.834, 0.5002, 0.055], ["Ga", 0.9992, 0.8325, 0.0556], ["Ga", 0.0001, 0.3343, 0.0556], ["N", 0.0, 0.5, 0.0697], ["N", 0.1667, 0.8333, 0.0697], ["N", 0.0, 0.0, 0.0697], ["N", 0.1667, 0.3333, 0.0697], ["N", 0.3333, 0.6667, 0.0697], ["N", 0.3333, 0.1667, 0.0697], ["N", 0.5, 0.5, 0.0697], ["N", 0.6667, 0.8333, 0.0697], ["N", 0.5, 0.0, 0.0697], ["N", 0.6667, 0.3333, 0.0697], ["N", 0.8333, 0.6667, 0.0697], ["N", 0.8333, 0.1667, 0.0697], ["Ga", 0.0, 0.5, 0.1118], ["Ga", 0.1667, 0.8333, 0.1118], ["Ga", 0.0, 0.0, 0.1118], ["Ga", 0.1667, 0.3333, 0.1118], ["Ga", 0.3333, 0.6667, 0.1118], ["Ga", 0.3333, 0.1667, 0.1118], ["Ga", 0.5, 0.5, 0.1118], ["Ga", 0.6667, 0.8333, 0.1118], ["Ga", 0.5, 0.0, 0.1118], ["Ga", 0.6667, 0.3333, 0.1118], ["Ga", 0.8333, 0.6667, 0.1118], ["Ga", 0.8333, 0.1667, 0.1118], ["N", 0.1667, 0.6667, 0.1256], ["N", 0.3333, 1.0, 0.1256], ["N", 0.1667, 0.1667, 0.1256], ["N", 0.3333, 0.5, 0.1256], ["N", 0.5, 0.8333, 0.1256], ["N", 0.5, 0.3333, 0.1256], ["N", 0.6667, 0.6667, 0.1256], ["N", 0.8333, 1.0, 0.1256], ["N", 0.6667, 0.1667, 0.1256], ["N", 0.8333, 0.5, 0.1256], ["N", 0.0, 0.8333, 0.1256], ["N", 1.0, 0.3333, 0.1256], ["Ga", 0.1667, 0.6667, 0.1677], ["Ga", 0.3333, 1.0, 0.1677], ["Ga", 0.1667, 0.1667, 0.1677], ["Ga", 0.3333, 0.5, 0.1677], ["Ga", 0.5, 0.8333, 0.1677], ["Ga", 0.5, 0.3333, 0.1677], ["Ga", 0.6667, 0.6667, 0.1677], ["Ga", 0.8333, 1.0, 0.1677], ["Ga", 0.6667, 0.1667, 0.1677], ["Ga", 0.8333, 0.5, 0.1677], ["Ga", 0.0, 0.8333, 0.1677], ["Ga", 1.0, 0.3333, 0.1677], ["N", 0.0, 0.5, 0.1815], ["N", 0.1667, 0.8333, 0.1815], ["N", 0.0, 0.0, 0.1815], ["N", 0.1667, 0.3333, 0.1815], ["N", 0.3333, 0.6667, 0.1815], ["N", 0.3333, 0.1667, 0.1815], ["N", 0.5, 0.5, 0.1815], ["N", 0.6667, 0.8333, 0.1815], ["N", 0.5, 0.0, 0.1815], ["N", 0.6667, 0.3333, 0.1815], ["N", 0.8333, 0.6667, 0.1815], ["N", 0.8333, 0.1667, 0.1815], ["Ga", 0.0, 0.5, 0.2237], ["Ga", 0.1667, 0.8333, 0.2237], ["Ga", 0.0, 0.0, 0.2237], ["Ga", 0.1667, 0.3333, 0.2237], ["Ga", 0.3333, 0.6667, 0.2237], ["Ga", 0.3333, 0.1667, 0.2237], ["Ga", 0.5, 0.5, 0.2237], ["Ga", 0.6667, 0.8333, 0.2237], ["Ga", 0.5, 0.0, 0.2237], ["Ga", 0.6667, 0.3333, 0.2237], ["Ga", 0.8333, 0.6667, 0.2237], ["Ga", 0.8333, 0.1667, 0.2237], ["N", 0.1667, 0.6667, 0.2374], ["N", 0.3333, 1.0, 0.2374], ["N", 0.1667, 0.1667, 0.2374], ["N", 0.3333, 0.5, 0.2374], ["N", 0.5, 0.8333, 0.2374], ["N", 0.5, 0.3333, 0.2374], ["N", 0.6667, 0.6667, 0.2374], ["N", 0.8333, 1.0, 0.2374], ["N", 0.6667, 0.1667, 0.2374], ["N", 0.8333, 0.5, 0.2374], ["N", 0.0, 0.8333, 0.2374], ["N", 1.0, 0.3333, 0.2374], ["H", 0.3333, 1.0, 0.2594], ["H", 0.1667, 0.1667, 0.2594], ["H", 0.3333, 0.5, 0.2594], ["H", 0.5, 0.8333, 0.2594], ["H", 0.6667, 0.6667, 0.2594], ["H", 0.6667, 0.1667, 0.2594], ["H", 0.8333, 0.5, 0.2594], ["H", 0.0, 0.8333, 0.2594], ["H", 1.0, 0.3333, 0.2594], ["O", 0.4957, 0.9806, 0.6448], ["Ga", 0.9669, 0.3336, 0.7164], ["O", 0.8329, 0.8617, 0.7581], ["Dy", 0.3104, 0.4854, 0.6709], ["O", 0.5556, 0.5096, 0.9105], ["O", 0.0711, 0.8022, 0.8272], ["Ga", 0.991, 0.3594, 0.6583], ["Dy", 0.7004, 0.1941, 0.9347], ["O", 0.1019, 0.3252, 0.8015], ["Dy", 0.3526, 0.9379, 0.7292], ["Ga", 0.0432, 0.6223, 0.7566], ["O", 0.6726, 0.8275, 0.9602], ["Dy", 0.0017, 0.685, 0.928], ["Dy", 0.5607, 0.2742, 0.8396], ["O", 0.3581, 0.7112, 0.9602], ["O", 0.9485, 0.4189, 0.7481], ["O", 0.6458, 0.2277, 0.802], ["Dy", 0.3755, 0.8928, 0.931], ["Ga", 0.1576, 0.5125, 0.8069], ["Dy", 0.7278, 0.6345, 0.8778], ["O", 0.3422, 0.1696, 0.6415], ["O", 0.4583, 0.4071, 0.8343], ["O", 0.7291, 0.2436, 0.857], ["Dy", 0.2571, 0.5802, 0.8775], ["O", 0.3117, 0.6105, 0.83], ["Dy", 0.3794, 0.6296, 0.7459], ["O", 0.9431, 0.3096, 0.9102], ["O", 0.6553, 0.1792, 0.7351], ["O", 0.667, 0.8259, 0.6475], ["Ga", 0.8293, 0.9838, 0.9465], ["O", 0.6315, 0.3037, 0.6438], ["Ga", 0.5777, 0.2207, 0.7666], ["O", 0.9891, 0.9826, 0.9592], ["Dy", 0.0718, 0.2036, 0.7594], ["O", 0.8508, 0.8342, 0.6955], ["O", 0.7505, 0.728, 0.8148], ["O", 0.1125, 0.4353, 0.6922], ["O", 0.3464, 0.8067, 0.6912], ["O", 0.155, 0.8905, 0.6942], ["O", 0.0108, 0.5183, 0.642], ["O", 0.1391, 0.3373, 0.6422], ["O", 0.3406, 0.3122, 0.6865], ["O", 0.4316, 0.7705, 0.9003], ["O", 0.1556, 0.3215, 0.9605], ["Ga", 0.6674, 0.4935, 0.9406], ["Dy", 0.3224, 0.326, 0.9315], ["Dy", 0.5137, 0.6204, 0.8246], ["O", 0.6012, 0.3985, 0.7563], ["Ga", 0.1559, 0.0085, 0.9397], ["O", 0.1496, 0.3472, 0.8631], ["Ga", 0.9321, 0.6178, 0.8207], ["O", 0.1954, 0.6094, 0.7721], ["Dy", 0.8435, 0.2368, 0.8167], ["O", 0.844, 0.0963, 0.7821], ["O", 0.9435, 0.6403, 0.7204], ["O", 0.2662, 0.4857, 0.9182], ["O", 0.9954, 0.4852, 0.8268], ["O", 0.791, 0.4935, 0.9091], ["O", 0.8993, 0.6052, 0.7812], ["O", 0.9204, 0.1484, 0.7189], ["Dy", 0.492, 0.6661, 0.934], ["Dy", 0.1874, 0.0911, 0.6759], ["O", 0.8115, 0.0556, 0.8435], ["O", 0.9324, 0.7828, 0.8917], ["Dy", 0.8895, 0.9572, 0.8125], ["O", 0.4828, 0.8636, 0.7489], ["O", 0.333, 0.1021, 0.8352], ["O", 0.0527, 0.0566, 0.8493], ["O", 0.6047, 0.7341, 0.8645], ["Dy", 0.6316, 0.946, 0.877], ["O", 0.6459, 0.97, 0.6933], ["Ga", 0.0863, 0.4121, 0.9375], ["O", 0.4941, 0.4896, 0.9617], ["Ga", 0.4911, 0.3291, 0.6613], ["O", 0.0132, 0.0214, 0.6454], ["O", 0.4198, 0.0968, 0.6912], ["O", 0.654, 0.3376, 0.9593], ["Ga", 0.3295, 0.9295, 0.6661], ["O", 0.0943, 0.6144, 0.8923], ["O", 0.3871, 0.1106, 0.7622], ["Dy", 0.3849, 0.2896, 0.731], ["O", 0.8318, 0.1413, 0.9617], ["O", 0.8382, 0.182, 0.6458], ["O", 0.5006, 0.4907, 0.6438], ["O", 0.7817, 0.5194, 0.846], ["O", 0.1105, 0.0779, 0.7913], ["Dy", 0.1245, 0.9269, 0.8693], ["O", 0.5279, 0.0329, 0.9615], ["Dy", 0.9928, 0.1546, 0.8846], ["Dy", 0.7204, 0.6474, 0.7724], ["O", 0.156, 0.8282, 0.7565], ["O", 0.207, 0.917, 0.9108], ["O", 0.0198, 0.5116, 0.9575], ["O", 0.6161, 0.4348, 0.6941], ["O", 0.5168, 0.6272, 0.7766], ["Dy", 0.8424, 0.0016, 0.6728], ["O", 0.3708, 0.6719, 0.6441], ["O", 0.1566, 0.8456, 0.9606], ["O", 0.8201, 0.6464, 0.9583], ["O", 0.1591, 0.1045, 0.7265], ["O", 0.3071, 0.155, 0.9593], ["Dy", 0.2236, 0.2559, 0.8305], ["O", 0.1526, 0.1306, 0.909], ["O", 0.8428, 0.6635, 0.6456], ["O", 0.8451, 0.3443, 0.6894], ["O", 0.1785, 0.8403, 0.6418], ["O", 0.7941, 0.9957, 0.9082], ["O", 0.5518, 0.0558, 0.9037], ["Dy", 0.7091, 0.9955, 0.743], ["Dy", 0.2256, 0.9717, 0.7968], ["Dy", 0.7644, 0.4256, 0.7245], ["O", 0.2752, 0.3892, 0.7458], ["Dy", 0.0163, 0.6831, 0.6711], ["O", 0.4892, 0.6539, 0.6978], ["Dy", 0.6405, 0.1593, 0.6762], ["Dy", 0.6766, 0.6485, 0.6748], ["Ga", 0.5003, 0.8058, 0.6724], ["Dy", 0.005, 0.8747, 0.7301], ["Dy", 0.894, 0.435, 0.8771]]}, "definitions": "The barrier for holes is the channel's valence edge less the insulator's, and that for electrons is the insulator's conduction edge less the channel's. By our own rule, the glass's valence edge passes over one filled level for every 20 anions, which in oxides usually puts it 0.2 to 0.7 eV under the highest, and with nitrogen can put it further. Its conduction edge passes over up to as many empty levels that are spread over fewer than ten atoms.", "notes_on_the_results": {"known_limit": "Against 12 measured cases on GaN and SiC, ten of this method's conduction edges were within about 0.8 eV, as often high as low. MgO's was about 3 eV too low, and that of an oxide of Al and Ti 1.5 eV too high. So a change in the barrier for electrons between insulators was no better than predicting none. Where our DFT code holds a lanthanide's 4f shell in the core, it uses pslibrary's PAW files with an added f projector. That projector was set by agreement with VASP, so a repeat in VASP isn't wholly independent. "}, "run_times": ["r²SCAN and HSE06 on the channel's crystal in our DFT code (4 atoms): 11 s on 16 vCPUs (Intel Xeon).", "melt, quench and vibrations of the glass with PET-MAD, 6 runs (100 atoms): 1,215 to 1,821 s each on 4 vCPUs (AMD EPYC, Intel Xeon).", "r²SCAN relaxation of the glass in our DFT code, 6 runs (100 atoms): 254 to 564 s each on 16 vCPUs (AMD EPYC, Intel Xeon).", "levels of the glass in our DFT code, once with HSE06 and twice with dielectric-dependent PBE0, 6 runs (100 atoms): 234 to 419 s each on 16 vCPUs (AMD EPYC).", "melt and quench of the insulator on the channel with PET-MAD, 10 runs (287 atoms): 783 to 1,581 s each on 16 vCPUs (AMD EPYC, Intel Xeon).", "r²SCAN relaxation of the stack in our DFT code, 10 runs (377 atoms): 575 to 820 s each on 16 vCPUs (AMD EPYC, Intel Xeon)."]}